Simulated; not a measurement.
{"material": "amorphous Al₆₀Hf₂₈Si₁₂ oxynitride with 44% N", "nominal_atomic_percent": {"Al": 25.07, "Hf": 11.7, "N": 25.62, "O": 32.6, "Si": 5.01}, "how_its_cells_were_made": "The learned potential PET-MAD-S 1.6 cooled 6 melts of about 100 atoms (starting temperature 3900 to 4400 K) at 85 to 97 K/ps, with its pressure corrected to DFT's, to 45% of their starting temperature, and then to 300 K in a few ps. VASP, in r²SCAN+rVV10 without spin, then relaxed each glass's atoms and volume at 0 K. Springs kept the hot anions from pairing. So fast a quench leaves more disorder than a real glass has, and the composition may really crystallise or unmix.", "cell": "Number 3 of 6. One cell's values scatter about the glass's.", "atoms_in_the_cell": {"Al": 24, "Hf": 12, "N": 26, "O": 31, "Si": 5}, "structure": {"method": "A learned potential's quench, last relaxed in r²SCAN+rVV10 by our DFT code.", "cubic_cell_side_angstrom": 10.516, "positions_angstrom": {"Al": [[8.55, 4.46, 3.03], [2.26, 3.73, 7.08], [3.69, 5.62, 2.13], [6.28, 6.05, 0.36], [1.31, 0.09, 3.06], [2.72, 7.23, 9.93], [4.88, 3.41, 0.36], [0.12, 2.42, 4.61], [5.27, 3.48, 6.44], [9.72, 7.16, 4.21], [3.84, 8.37, 7.32], [8.92, 10.28, 4.66], [8.03, 8.69, 6.69], [7.03, 0.74, 7.36], [7.39, 8.99, 9.68], [7.46, 5.65, 5.55], [4.97, 7.01, 4.82], [10.32, 4.95, 5.96], [10.03, 2.32, 1.48], [3.81, 8.6, 1.86], [9.94, 9.68, 9.61], [8.57, 6.78, 8.31], [0.48, 5.93, 8.6], [0.81, 4.32, 2.24]], "Hf": [[1.78, 1.29, 0.14], [9.14, 9.74, 1.87], [2.75, 0.36, 5.85], [7.67, 1.59, 9.99], [0.6, 8.2, 6.71], [6.73, 7.47, 2.59], [10.29, 1.48, 7.3], [5.53, 5.96, 8.08], [3.47, 2.44, 3.54], [6.05, 10.39, 4.24], [9.24, 6.74, 0.9], [4.19, 1.34, 8.51]], "N": [[4.78, 4.06, 2.15], [0.41, 0.69, 1.52], [8.51, 10.42, 10.51], [10.06, 6.29, 7.13], [2.66, 1.91, 7.25], [6.22, 5.88, 4.16], [9.05, 5.46, 4.64], [3.41, 6.74, 3.96], [0.98, 7.09, 4.53], [6.93, 6.93, 9.31], [4.96, 6.96, 1.55], [5.64, 1.75, 0.12], [7.75, 10.48, 3.17], [2.64, 9.32, 3.21], [7.59, 5.66, 1.69], [4.39, 1.01, 4.67], [8.46, 1.64, 8.08], [1.01, 3.3, 0.66], [1.73, 1.53, 4.24], [2.57, 8.59, 5.97], [10.03, 3.27, 3.07], [8.97, 8.68, 8.31], [0.32, 3.26, 6.35], [7.27, 10.15, 5.92], [3.31, 2.9, 9.93], [2.31, 4.56, 3.19]], "O": [[0.55, 0.54, 9.21], [6.59, 4.64, 6.75], [7.52, 8.33, 0.89], [10.49, 5.81, 2.01], [1.91, 5.11, 5.9], [4.0, 10.11, 7.47], [9.6, 5.91, 9.63], [4.93, 7.24, 6.52], [5.07, 9.9, 1.7], [4.05, 4.36, 7.35], [7.47, 7.0, 6.73], [9.53, 1.24, 5.37], [4.82, 3.68, 4.73], [9.33, 8.49, 5.46], [5.71, 1.98, 7.27], [0.68, 10.21, 6.7], [7.19, 3.46, 3.56], [10.35, 9.83, 3.63], [10.21, 8.49, 0.42], [5.62, 8.46, 4.07], [6.45, 10.25, 8.75], [1.43, 7.43, 8.66], [1.55, 4.53, 8.67], [8.87, 7.79, 2.84], [2.67, 5.55, 0.31], [4.03, 7.3, 8.76], [3.4, 1.4, 1.79], [3.53, 0.2, 10.14], [2.64, 8.36, 0.64], [5.51, 4.77, 9.9], [8.63, 2.8, 0.62]], "Si": [[5.83, 4.3, 3.51], [2.38, 8.13, 4.32], [4.58, 0.65, 0.85], [2.11, 5.71, 4.41], [2.15, 4.07, 10.17]]}}, "density": {"method": "The volume that VASP's r²SCAN+rVV10 gave after the learned potential's quench.", "known_error": "It was 4% from the measured density (root mean square) in 45 oxide glasses and dense films.", "g_per_cm3": 5.41}, "thermal_conductivity": {"method": "Calculated by the harmonic theory of Allen and Feldman, in r²SCAN+rVV10 without spin, by our plane-wave PAW DFT code. That relaxed the cell's atoms again at its volume, to 0.003 eV/Å, and found its force constants by perturbation theory, at 500 eV and Γ. They were interpolated to 4×4×4 wavevectors, with the long-ranged forces of the Born charges. A mode's diffusivity sums its couplings to the others by the heat flux, and we gave that sum's delta function a Gaussian's standard deviation of 1.5 meV, which is four spacings of the lower half of the modes. The modes have Bose–Einstein statistics, and the structure is frozen at every temperature. Anharmonicity, the long free paths of sound waves, any electrons' heat and a film's interfaces are left out.", "known_error": "It usually reads low, and it failed its check on films. For about 55 bulk oxide glasses at room temperature, it gave a median 0.8 of the measured value, and 0.65 to 1.1 for eight in ten. About a quarter of those were measured as diffusivities, which we multiplied by our own heat capacities. For 19 oxide and nitride films the median was 0.8 too, but that range was 0.5 to 1.6, and it predicted the changes between one laboratory's films no better than assuming none. In–Zn and In–Ga–Zn oxides read 0.45 to 0.75, and no oxide of Hf or Zr could be checked. Other temperatures are nearly unchecked, and the cold values can be much lower still, as Si₃N₄'s was at 100 K.", "at_300_k_w_per_m_k": 0.868, "along_x_y_and_z_at_300_k_w_per_m_k": [0.873, 0.845, 0.888], "by_temperature_w_per_m_k": {"100 K": 0.348, "150 K": 0.533, "200 K": 0.678, "250 K": 0.787, "300 K": 0.868, "400 K": 0.975, "500 K": 1.04, "600 K": 1.08}}, "dielectric_response": {"method": "Perturbation theory in r²SCAN+rVV10 by our DFT code, on a shifted 2×2×2 mesh, with the ions' part from the harmonic modes at Γ. One soft mode can dominate that part in a cell.", "known_error": "These weren't themselves checked against measurements. In 356 oxide cells both constants were a median 2% above those of a method in VASP, whose static constant erred by about 25% against measured oxides. That one was 1.6 to 1.8 times too high for five of nine films with much La or Zr, and only 0.4 to 0.6 of the four highest measured constants, those of Nb₂O₅, SrTa₂O₆, LaLuO₃ and a bismuth borate.", "electronic_dielectric_constant": 4.12, "static_dielectric_constant": 12.4, "mean_born_charges_e": {"Al": 2.77, "Hf": 4.49, "N": -2.61, "O": -2.19, "Si": 3.06}}, "run_times": ["r²SCAN+rVV10 relaxation, perturbation theory with a field and Allen–Feldman sums in our DFT code (98 atoms): 459 s on 16 vCPUs (AMD EPYC)."]}